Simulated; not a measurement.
{"formula": "Y4ZnAl3", "space_group": "P4/mmm", "property": "relaxed structure and formation energy", "method": {"name": "r²SCAN", "program": "dft", "known_error": "On alloys and other crystals with few anions or none in our tests, it missed measured formation enthalpies by 0.05 eV per atom and volumes by 1.5% on average. Its competing phases and elements may have used any of our builds. Put on one zero, their energies agreed within 0.13 meV per atom in nine of ten, but about one magnetic run in fifty ended in another state."}, "notes": ["A learned potential took the relaxation's first steps, and DFT finished it. No distortion of lower symmetry was looked for, except any that an order of spins or orbitals brings, so the crystal may be unstable against one.", "The hull is built from a list of measured and predicted phases of these elements, in the same method. Most of those were relaxed by a learned potential and then loosely by DFT, which in a few left the potential's cell as it was.", "In our tests the cohesive energies of 22 transition metals missed by 0.4 eV per atom on average, and a compound carries its elements' errors in proportion.", "The states at the Fermi level are averaged over about 0.1 eV.", "A label such as Y1 counts that element's sites, in the structure's order.", "The formation energy is relative to hcp Y (ferromagnetic in r²SCAN, unlike the real metal; the moments lower that metal by about 40 meV per Y atom), hcp Zn and fcc Al.", "Our list of phases has no other structure of this formula, so none was compared."], "structure": {"cell": {"a": 3.563, "c": 14.639}, "sites": [["Y", "2g", 0, 0, 0.1204], ["Y", "2g", 0, 0, 0.3735], ["Zn", "1c", 0.5, 0.5, 0], ["Al", "1d", 0.5, 0.5, 0.5], ["Al", "2h", 0.5, 0.5, 0.2459]], "relaxed_in": "r²SCAN", "before_relaxation": {"source": "a calculated one from the Alexandria database", "space_group": "P4/mmm", "cell": {"a": 3.597, "c": 14.448}, "sites": [["Y", "2g", 0, 0, 0.1215], ["Y", "2g", 0, 0, 0.3743], ["Zn", "1c", 0.5, 0.5, 0], ["Al", "1d", 0.5, 0.5, 0.5], ["Al", "2h", 0.5, 0.5, 0.2474]]}}, "values": {"formation_energy_eV_per_atom": -0.434, "energy_above_hull_meV_per_atom": 22, "cohesive_energy_eV_per_atom": 4.03, "band_gap_eV": 0.0, "states_at_fermi_level_per_eV_per_atom": 0.42, "unenhanced_sommerfeld_coefficient_mJ_per_K2_per_mol_of_atoms": 1.0, "density_g_per_cm3": 4.49, "volume_Å3_per_atom": 23.23, "magnetic_order": "none", "dimensions_of_bonding": 3, "is_polar": false, "nearest_neighbours_Å": {"Y–Zn": 3.07, "Y–Al": 3.12}, "neighbours": {"Y1": "4 Zn at 3.07 Å, 4 Al at 3.12 Å and 5 Y (1 at 3.53 and 4 at 3.56 Å)", "Y2": "8 Al (4 at 3.13 and 4 at 3.14 Å) and 4 Y at 3.56 Å", "Zn": "8 Y at 3.07 Å [cube]", "Al1": "8 Y at 3.13 Å", "Al2": "8 Y (4 at 3.12 and 4 at 3.14 Å)"}, "shortest_distances_of_other_pairs_Å": {"Zn–Zn": 3.56, "Al–Al": 3.56, "Zn–Al": 3.6}, "lowest_mixture_of_other_formulas": [{"formula": "YAl", "space_group": "Pbcm", "share_of_atoms": 0.75, "formation_energy_eV_per_atom": -0.479, "structure_is_by_analogy": true}, {"formula": "YZn", "space_group": "Pm-3m", "share_of_atoms": 0.25, "formation_energy_eV_per_atom": -0.386}], "energy_above_that_mixture_meV_per_atom": 22}, "notes_on_the_results": {"notes": ["The relaxed crystal is itself among the listed phases, one from Alexandria.", "No lower state came from starting with parallel spins."]}, "run_times": {"relaxation_and_ground_state": ["The learned potential PET-MAD, first guess at the structure, which DFT may not use (8 atoms): 11 s on 4 vCPUs (AMD EPYC).", "r²SCAN single point, 5 runs (8 atoms): from 6 s (196 k-points, light settings) to 12 s (484 k-points) on 4 vCPUs (AMD EPYC), summing to 49 s.", "r²SCAN relaxation (8 atoms, 256 k-points, 5 steps): 19 s on 4 vCPUs (AMD EPYC).", "r²SCAN single point with band energies (8 atoms, 256 k-points, bands at 141 k-points): 6 s on 16 vCPUs (AMD EPYC).", "Together these used 6.9 vCPU-minutes."]}}